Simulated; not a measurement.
{"formula": "CeHf3O8", "space_group": "P-1", "property": "point defect", "of": {"defect": "Pm on Ce's site"}, "method": {"name": "r²SCAN supercell at one k-point, searched from several starting structures in PBEsol, corrected for its size, and set against HSE06's band edges, with the 4f electrons of Pm held in the core, as many as Pm³⁺ has", "program": "VASP 6.6.1, with our DFT code for the band edges and the permittivity, and pydefect 0.10.1 for the correction", "known_error": "This sort of defect wasn't checked systematically, but donors' levels deeper than 0.1 eV were 0.4 eV from measured ones on average, and anion vacancies' 0.6 eV; any level at which the 4f shell of Pm gains or loses an electron is missing, and so is any charge that needs one; formation energies were 0.5 eV off for Schottky and Frenkel pairs, nearly all in halides, and a like calculation of neutral oxygen vacancies was 0.8 eV off."}, "notes": ["Charges from +1 to −1 were calculated, in a supercell of 96 atoms whose images lie 10.9 Å apart. There, at one mean-value k-point, away from Γ, VASP relaxed ten defect structures with PBEsol, and then, with r²SCAN, the best at each charge that the defect held. A relaxation stops, often at its first step in the second functional, once it is predicted to gain under 4 meV more in the first or 8 meV in the second, and that gain is counted. One that runs out of steps may have up to 50 meV left. The size correction (after Kumagai and Oba) uses a static permittivity of 20 to 31 by axis.", "The band edges are HSE06's, by our DFT code, 3.9 eV apart. Aligned by the mean electrostatic potential, HSE06's valence-band top lies 0.66 eV below r²SCAN's, and its conduction-band bottom 0.93 eV above r²SCAN's, whose gap is 2.34 eV with the supercell's settings. These values leave out spin–orbit coupling, which narrows the ground state's gap by 0.09 eV. Unless it is said below, a deep level stays put while those edges move, so its depth changes by that edge's shift.", "Only the nearest neighbours are listed, so longer bonds may be left out.", "The remaining notes are on the crystal's structure and ground state.", "The gap in r²SCAN is typically 20 to 30% too narrow, by our tests."], "caution": "Some of these results are doubtful; see the notes after them.", "structure": {"cell": {"a": 5.239, "b": 5.429, "c": 10.404, "alpha": 89.47, "beta": 88.98, "gamma": 82.34}, "sites": [["Ce", "2i", 0.2369, 0.2131, 0.2633], ["Hf", "2i", 0.2225, 0.7101, 0.4822], ["Hf", "2i", 0.2289, 0.2222, 0.7698], ["Hf", "2i", 0.2333, 0.7095, 0.9865], ["O", "2i", 0.0119, 0.4838, 0.1216], ["O", "2i", 0.0455, 0.9601, 0.1212], ["O", "2i", 0.0505, 0.465, 0.6238], ["O", "2i", 0.065, 0.9808, 0.6203], ["O", "2i", 0.4281, 0.9067, 0.8629], ["O", "2i", 0.4434, 0.8539, 0.3464], ["O", "2i", 0.4483, 0.3687, 0.4094], ["O", "2i", 0.4683, 0.3985, 0.8906]], "relaxed_in": "r²SCAN", "starting_structure": "an ordered model of a disordered alloy, made by putting other elements into a structure from the Materials Project or the Crystallography Open Database and relaxing it with the learned potential PET-OMat"}, "values": {"stable_charges": null, "transition_levels": null, "formation_energy_with_fermi_level_at_valence_band_top_eV": null, "formation_energy_with_fermi_level_in_mid_gap_eV": null}, "ground_state": {"method": "r²SCAN", "program": "our DFT code", "energy_above_hull_meV_per_atom": 62, "magnetic_order": "none"}, "notes_on_the_results": {"notes": ["The defect's levels aren't settled, since at a charge of −1 a run didn't finish or didn't settle.", "The study goes on without counting those runs of the defect, so none of the numbers below is settled. As the Fermi level rises through the gap, the defect's charge goes from 0 to −1. (0/−1) lies 0.90 eV above the valence-band top and 3.02 eV below the conduction-band bottom: its hole traps itself on a single O (one with 2 Hf and 1 Pm neighbours). That comes from the closed shell's own orbital, counted from the band edge, which avoids the self-interaction that spreads such a carrier. This level moves with that edge, so HSE06's shift is no part of its depth.", "At a charge of −1, it has 7 O at 2.23 to 2.45 Å, where Ce had 7 O at 2.14 to 2.44 Å. At a charge of 0 the defect has the trapped hole. 64% of its orbital is on one O, with 12% on another O nearby. The first O's 2 bonds to Hf, of 2.00 to 2.12 Å, lengthen by 0.12 Å, and its bond to Pm, of 2.23 Å, lengthens by 0.08 Å.", "Formation energy, not settled: 0.32 eV with the Fermi level in mid-gap (1.38 eV at the valence-band top and −1.64 eV at the conduction-band bottom), under the conditions of growth that favour the defect most, with chemical potentials, counted from the elements at 0 K, of −7.92 eV for Pm and −8.95 eV for Ce, in equilibrium with O₂ gas at 1000 K and 1 bar, solid CeO₂ from the Materials Project, solid HfO₂ from the Materials Project and solid Pm₂Hf₂O₇ (structure by analogy). Where the energy is below zero, the defect would form until it had moved the Fermi level. These energies put the crystal 62 meV per atom above its competing phases of other formulas, so it is taken as level with them, which narrows the chemical potentials' range or fixes them.", "At a charge of 0 the defect can capture an electron from the conduction-band bottom, which frees 3.02 eV. Its luminescence isn't settled, since its levels aren't, so these numbers are only for information. The atoms then move, by 2.8 amu^½ Å in mass-weighted distance, and give 0.93 eV to phonons, so the emission peaks at 2.09 eV. Of that relaxation, 0.27 eV is the correction for the cell's size, mostly for the ions' polarisation beyond it. The motion and its forces are only those within the cell. By the forces that set off that motion, the phonons' mean energy is 47 meV, and so the Huang–Rhys factor is 20. That makes the band 0.49 eV wide at half its height in the cold, and 0.58 eV at 300 K. The two states' parabolas cross 1.2 eV up, which is the classical barrier to capture without light. Any error in HSE06's gap passes into these energies.", "At a charge of −1 at least one starting structure didn't settle, or rearranged the whole cell, and is left out. The 4f electrons of Pm are held in the core, so any band edge, level or trapping that they would bring is left out. Much of the conduction-band bottom lies on Ce, whose 4f levels r²SCAN misplaces, so the defect's levels are less sure than usual."]}, "run_times": {"this_property": ["Our DFT code, r²SCAN single point (24 atoms, 40 k-points): 22 s on 4 vCPUs (AMD EPYC 9R45).", "Our DFT code, HSE06 single point with band energies (24 atoms, 50 k-points, bands at 3 k-points): 9.1 min on 16 vCPUs (AMD EPYC).", "Our DFT code, r²SCAN single point with band energies (24 atoms, 64 k-points, bands at 4 k-points): 18 s on 16 vCPUs (AMD EPYC).", "Our DFT code, r²SCAN DFPT Γ-point phonons, permittivity and Born charges with their ground state (24 atoms, 50 k-points, 72-point k-mesh for the field's response in a reduced basis): 28 min on 16 vCPUs (AMD EPYC).", "pydefect, finite-size charge corrections, 18 runs: 2 to 4 s each on 4 vCPUs, summing to 50 s.", "Its runs, timed or not, include those on the perfect crystal, and any on an element, but not those behind its hull of competing phases."]}}